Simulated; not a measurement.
{"formula": "AgScSe2", "space_group": "R3m", "property": "orbital make-up of the electronic states", "method": {"name": "r²SCAN, with Löwdin's projections of the states", "program": "our DFT code", "known_error": "In our tests on 61 crystals, our DFT code and VASP agreed within 0.05 eV on a centre and 1 point on a share nine times in ten, but another choice of orbitals often changes a share by 10 to 60% of itself, and typically moves a centre by 0.1 eV, or by 0.3 for an early metal's d and 0.7 for a metal's p."}, "notes": ["Our DFT code projects the states on free atoms' orbitals, made orthogonal by Löwdin's method, and our own script averages over energy, so counts and shares are approximate.", "A shell's centre is the mean energy of the middle 80% of its filled states, over all its element's atoms, and its marks are the means around their 10% and 90% points. Its count includes its share of the bonds, so a formally empty shell has one too.", "Energies are from the valence-band top, and states are counted down to −12 eV, or −17 for Sc 3d and Se 4p. A shell may have gaps between its marks, so its centre is a mean and needn't be a level. Weight in a distant band can pull a mark far out, and the centre too.", "The shares of the highest filled and the lowest empty state are means over any states that are degenerate with them. Those within 0.3 eV can differ, since a flatter band nearby can outweigh that state.", "The rest of the states lies in shells that aren't named, such as most elements' outer s, or in no orbital, as between the atoms. Most metals' empty p shells aren't projected on, so their neighbours' counts and shares take in part of that weight.", "The d shell of Sc is wide enough to take in part of the neighbours' states, so its weight in the filled states can be too high.", "These states are calculated without spin–orbit coupling, which would split Se 4p.", "The remaining notes are on the crystal's structure and ground state.", "r²SCAN puts Cu's and Ag's filled d levels too high, so such a compound's gap is typically 0.6 to 1.1 eV too narrow, and can close."], "caution": "The crystal's structure or ground state is in some doubt; see the notes after the results.", "structure": {"cell": {"a": 3.925, "c": 21.397}, "sites": [["Ag", "3a", 0, 0, 0], ["Sc", "3a", 0, 0, 0.1481], ["Se", "3a", 0, 0, 0.407], ["Se", "3a", 0, 0, 0.8811]], "relaxed_in": "r²SCAN", "starting_structure": "a guess, made by putting other elements into another crystal's structure, and relaxing or resizing it with learned potentials"}, "values": {"filled_shells": {"Ag 4d": {"electrons_per_atom": 9.8, "centre_eV": -3.56, "lower_mark_eV": -4.6, "upper_mark_eV": -1.8}, "Sc 3d": {"electrons_per_atom": 1.6, "centre_eV": null, "lower_mark_eV": null, "upper_mark_eV": -1.2}, "Se 4p": {"electrons_per_atom": 4.8, "centre_eV": -2.71, "lower_mark_eV": -4.7, "upper_mark_eV": -1.0}}, "shares_within_0.3_eV_of_the_valence_band_top_percent": {"Se 4p": 82, "Ag 4d": 13, "Sc 3d": 3, "the rest": 2}, "shares_within_0.3_eV_of_the_conduction_band_bottom_percent": {"Sc 3d": 76, "Se 4p": 7, "Ag 4d": 1, "the rest": 16}, "shares_of_the_highest_filled_state_percent": {"Se 4p": 87, "Ag 4d": 12, "the rest": 1}, "shares_of_the_lowest_empty_state_percent": {"Sc 3d": 71, "Se 4p": 7, "Ag 4d": 2, "the rest": 21}}, "ground_state": {"method": "r²SCAN", "program": "our DFT code", "energy_above_hull_meV_per_atom": 8, "magnetic_order": "none"}, "notes_on_the_results": {"notes": ["Part of Sc 3d lies far down, among the s bands, which pull its lower mark down to −8.6 eV, and can pull its centre too, which comes out at −2.68 eV, so neither is given as a value.", "The remaining notes are on the crystal's structure and ground state.", "Another structure of this formula, one from the Materials Project in space group P-3m1, lies 8 meV per atom below the crystal."]}, "run_times": {"this_property": ["Our DFT code, r²SCAN single point with density of states (4 atoms, 8×8×8 k-mesh, 17×17×17 k-mesh for the density of states): 14 s on 16 vCPUs (AMD EPYC)."]}}